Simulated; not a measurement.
{"formula": "Ag2Mo3Te3O16", "space_group": "C2", "property": "band gap under pressure", "method": {"name": "r²SCAN, from cells of slightly less and more volume with the shape and atoms relaxed, at 0 K", "program": "dft", "known_error": "In our tests of r²SCAN on nine mostly stiff crystals without moments, the gap's dE/d ln V was on average 1.0 eV from the measured one and its dE/dP 7 meV per GPa, though a soft crystal's error per GPa can be many times that."}, "notes": ["The slopes leave out spin–orbit coupling, which can change them.", "The remaining notes are on the crystal's structure and ground state.", "r²SCAN puts Cu's and Ag's filled d levels too high, so such a compound's gap is typically 0.8 to 1.5 eV too narrow, and can close."], "caution": "Some of these results are doubtful; see the notes after them.", "structure": {"cell": {"a": 10.342, "b": 11.291, "c": 7.426, "beta": 127.8}, "sites": [["Ag", "2a", 0, 0, 0], ["Ag", "2b", 0, 0.4382, 0.5], ["Mo", "2a", 0, 0.5311, 0], ["Mo", "4c", 0.2258, 0.6935, 0.4706], ["Te", "2b", 0, 0.942, 0.5], ["Te", "4c", 0.2256, 0.7764, 1.0007], ["O", "4c", 0.0297, 0.6843, 0.8385], ["O", "4c", 0.0547, 0.4366, 0.8721], ["O", "4c", 0.0649, 0.2036, 0.3521], ["O", "4c", 0.1077, 0.9186, 0.8387], ["O", "4c", 0.161, 0.8304, 0.5577], ["O", "4c", 0.1973, 0.5911, 0.6166], ["O", "4c", 0.2141, 0.5794, 0.2598], ["O", "4c", 0.2323, 0.8232, 0.246]], "relaxed_in": "r²SCAN", "starting_structure": "a measured one from the Crystallography Open Database"}, "values": {"gap_slope_with_pressure_meV_per_GPa": -114, "gap_slope_with_log_volume_eV": 4.13, "least_direct_gap_slope_with_log_volume_eV": 3.99, "hydrostatic_bulk_modulus_GPa": 36.2}, "ground_state": {"method": "r²SCAN", "program": "dft", "energy_above_hull_meV_per_atom": 8, "band_gap_eV": 2.18, "band_gap_with_spin_orbit_eV": 2.12, "magnetic_order": "none"}, "notes_on_the_results": {"notes": ["With 2% less and more volume (steps of 0.02 in ln V), and the shape and atoms relaxed, the pressure changes by +0.79 and −0.66 GPa, which is a bulk modulus of 36.2 GPa. Each 1% of volume changes a by 0.31%, b by 0.35% and c by 0.29%, and the angles too.", "The r²SCAN gap changes by −83 meV when squeezed and by +82 meV when stretched, so dE/d ln V is 4.13 eV and dE/dP is −114.2 meV per GPa.", "The least direct gap changes by −80 meV when squeezed and by +80 meV when stretched, so its dE/d ln V is 3.99 eV and its dE/dP is −110.3 meV per GPa.", "Its elastic constants didn't settle whether the structure is mechanically stable, and these results are for it with its symmetry kept."]}, "run_times": {"this_property": ["r²SCAN relaxation in a fixed cell, 9 runs (24 atoms, 5×5×5 k-mesh): from 35 s (3 steps) to 2.4 min (8 steps) on 16 vCPUs (AMD EPYC), summing to 11 min.", "r²SCAN single point with band energies, 3 runs (24 atoms, 3×3×3 k-mesh, bands at 50 k-points): 16 to 19 s each on 16 vCPUs (AMD EPYC), summing to 52 s.", "Together these used 3.2 vCPU-hours."]}}